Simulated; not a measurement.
{"formula": "Ba2SnTe5", "space_group": "Pnma", "property": "surface energy and work function", "of": {"face": "(0 1 1)", "termination": "Ba, with 2 Te at 0.16 Å beneath it as cut"}, "method": {"name": "r²SCAN+rVV10 on a slab", "program": "dft", "known_error": "In our r²SCAN tests, work functions were 0.2 eV too low on average and up to 0.7 (37 faces of 16 crystals), and five elements' mean surface energies within 21% of measurement; compounds' are untested."}, "notes": ["The surface stress is rough: in our test on one face of a metal, it went from 0.8 to 1.9 N/m with the mesh and the thickness.", "The cut breaks 9.2 Ba–Te (3.59 to 3.62 Å) and 1.1 Te–Te (2.82 Å) bonds per nm², for the two new faces together.", "The slab is bare and stoichiometric. A learned potential (PET-OMat) chose its cut and starting positions, from which r²SCAN+rVV10 relaxed it. A reconstruction may have been missed, and no other thickness was tried.", "The values leave out spin–orbit coupling."], "caution": "The crystal's structure or ground state is in some doubt; see the notes after the results.", "structure": {"cell": {"a": 6.897, "b": 24.376, "c": 6.963}, "sites": [["Ba", "8d", 0.0061, 0.0996, 0.011], ["Sn", "4c", 0.3963, 0.25, 0.0873], ["Te", "4c", 0.4902, 0.25, 0.4821], ["Te", "8d", 0.0086, 0.1459, 0.5174], ["Te", "8d", 0.1442, 0.0031, 0.643]], "relaxed_in": "r²SCAN+rVV10", "starting_structure": "a calculated one from the Materials Project", "slab": {"atoms": 64, "thickness_A": 13.4, "surface_cell": {"a": 6.9, "b": 25.35, "gamma": 90.0}}}, "values": {"surface_energy_J_per_m2": 0.43, "work_function_eV": 4.46, "tensile_surface_stress_averaged_over_directions_N_per_m": 0.4, "outer_atoms_move_out_from_slab_middle_A": {"Ba": -0.37}}, "ground_state": {"method": "r²SCAN+rVV10", "program": "dft", "energy_above_hull_meV_per_atom": 5, "magnetic_order": "none"}, "notes_on_the_results": {"notes": ["Another cut of this face gives 0.45 J/m².", "The remaining notes are on the crystal's structure and ground state.", "The crystal lies 5 meV per atom above another structure of this formula, in space group P2_1/c.", "The ground state's bands, in r²SCAN+rVV10, touch or overlap only slightly, and that functional can close a real gap."]}, "run_times": {"this_property": ["The learned potential PET-OMat, first guess at the structure, which DFT may not use (32 atoms): 10 s on 4 vCPUs (AMD EPYC).", "The learned potential PET-OMat, screening and relaxations of candidate slabs, 3 runs (at most 112 atoms): from 2.1 min (1 face) to 9.4 min (13 faces) on 16 vCPUs (AMD EPYC), summing to 14 min.", "r²SCAN+rVV10 relaxation in a fixed cell, 5 runs (cell with vacuum): from 2.3 min (32 atoms, 36 k-points, 7 steps) to 8.3 min (64 atoms, 12 k-points, 12 steps) on 16 vCPUs (AMD EPYC), summing to 21 min.", "r²SCAN+rVV10 single point, 8 runs: from 53 s (32 atoms, 192 k-points) to 4.2 min (64 atoms, 24 k-points, cell with vacuum) on 16 vCPUs (AMD EPYC), summing to 15 min.", "r²SCAN+rVV10 single point with band energies, 2 runs (cell with vacuum): 2.1 min (32 atoms, 64 k-points, bands at 16 k-points) and 4.4 min (64 atoms, 24 k-points, bands at 10 k-points) on 16 vCPUs (AMD EPYC).", "Together these used 15 vCPU-hours.", "These runs were for 5 cuts of its faces together."]}}